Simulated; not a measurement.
{"step": "Mo(NH)I3* → Mo(NH)I2* + I*", "face": "β-Mo₂N(001)", "about": "Part of a network of reactions for the thermal atomic layer deposition of Mo2N on itself. The slab was cut from the crystal at rev-vdW-DF2's lattice (a = 4.244, c = 7.987 Å), and is 10.3 Å thick, with its lowest 67% of atoms held and Mo and N outermost. In rev-vdW-DF2 it had the lowest surface energy of 12 endings with the film's own formula, of 8 low-index faces that aren't polar, each in its smallest cell. In rev-vdW-DF2's tests of this slab with Cl, CO and an adatom, a finer k-mesh than the energies' moved an energy of adsorption by up to 0.03 eV (1.3%), a wider cell (where the site was the same) by 0.01 eV (0.4%), and more held layers by 0.01 eV (0.6%), where the percentages are of those energies' mean size. In rev-vdW-DF2 3.5% of the bulk crystal's phonon modes are imaginary, down to 125i cm⁻¹, so it may distort, though this slab didn't. By that functional's static energies this ending would take up more N wherever the film is stable, so a lone fragment here binds to a face that would probably be partly covered. Vibrations are taken on a rigid slab, so by the reduced mass the stretch of a bond to one of its N, other than H's, can be a quarter or more too low. The film is taken to be this form of the crystal, though it may grow in another, or be amorphous.", "method": "Plane-wave PAW DFT in our DFT code. rev-vdW-DF2 made the structures and vibrations, from starts that learned potentials proposed, and r²SCAN+rVV10, optB88-vdW and RPBE are single points on those structures. optB88-vdW is close kin to rev-vdW-DF2, so their agreement shows little, and RPBE has no dispersion, so it binds large fragments too weakly. A star marks what is adsorbed. Each fragment is alone in its cell on a clean face, where a film that grows is crowded and rough. Energies are electronic, with no zero-point energy unless they say so. The slab is Mo72N36, with its lowest 72 atoms held, in a cell of 1.08 nm² by 25 Å, with a dipole correction. Its k-mesh is 2×2 shifted for structures and 3×3 shifted for energies, which are extrapolated from a Gaussian smearing of 0.2 eV. Each energy had a search for lower electronic states. rev-vdW-DF2's also tested for a magnet, and the other methods have spin only where it found one. Wavenumbers are with the slab held still, so by the reduced mass the stretch of a bond to one of its atoms is too low, by up to about half where that atom is much the lighter. Reactants and products are each at their lowest found, and apart, from runs that aren't among those timed here. Atoms count as bonded within 1.22 times the sum of their covalent radii plus 0.1 Å, and hollows of different stacking aren't told apart.", "search": "The learned potential PET-MAD began 18 scans and 40 guesses with the bonds half made, and refined the lowest, which it also tried at 24 other places. Another learned potential climbed from 32 copies of the lowest tops. DFT tried 3 of the lowest paths, and a lower one may exist. Moves between sites and conformers are taken to be faster than the step. One calculator jumped between all these structures, which is the likely cause of any warning on its trajectory's energy.", "known_errors": ["Against 15 barriers of small molecules on Ru, Rh, Ir and NiAl, derived from measurements (three are those of functionals that match molecular beams, one of them RPBE), the mean absolute error was 0.41 eV (46% of the mean size) in rev-vdW-DF2, 0.50 (55%) in r²SCAN+rVV10, 0.35 (39%) in optB88-vdW and 0.16 (18%) in RPBE. On average rev-vdW-DF2 put the 7 from the gas 0.56 eV (77%) too low, the 5 splittings on the surface 0.29 eV (31%) too low and the 3 recombinations 0.28 eV (22%) too high. In rev-vdW-DF2, 29 differences between them of over 0.2 eV (0.87 on average) were 58% off, and 86% had the right sign. So rev-vdW-DF2 missed our pass mark (0.2 eV and 25%, with differences under 50% off and 85% right in sign). RPBE met it. Trends between faces are barely tested. No measured case had a halogen, a precursor or a large ligand, or was on Mo or a silicide.", "In all 26 whole reactions that were checked against tabulated enthalpies (of metal halides, carbonyls and RuO₄), all four methods put the way from the gaseous precursor to the film too far uphill, by a mean 1.6 to 1.9 eV a molecule (47% to 57% of the mean size). Their spread doesn't show this error, and how it's shared among the steps is unknown.", "A random 162 steps were searched again on PET-MAD alone, about three times as hard and from another seed. In rev-vdW-DF2 its top was over 0.1 eV lower (about 14% of a typical barrier) in 24, and that much higher in 11. Only 10 of the lower ones were converged saddles that lead to the products, and those were at most 0.5 eV lower.", "As a test of the program alone, VASP made r²SCAN+rVV10 single points on the same structures for 1099 steps of smaller fragments without spin. Its barriers differed from our DFT code's by a mean 0.004 eV (0.6% of their mean size), and by at most 0.03."], "outcome": "The top is a saddle that was converged on DFT's forces, with a negative curvature along its mode. DFT relaxations from its two sides gave the structures before and after it. Those could stop at 0.05 eV/Å, so either may be a shelf and no true minimum.", "top_above_the_reactants_eV": {"rev-vdW-DF2": 0.01, "r²SCAN+rVV10": 0.0, "optB88-vdW": 0.01, "RPBE": 0.04, "range": "0.04 eV, of values near zero (0.01 eV without RPBE)"}, "reaction_energy_eV": {"rev-vdW-DF2": -0.6, "r²SCAN+rVV10": -0.71, "optB88-vdW": -0.63, "RPBE": -0.51, "range": "0.20 eV, 33% of their mean size (0.11 eV without RPBE)", "signs": "agree"}, "rates": {"about": "By transition-state theory, at kT/h over the highest in free energy of the top and the two sides, with no tunnelling, diffusion or count of equivalent paths. Where two fragments meet, a constant is per site, and is to be multiplied by both coverages. The adsorbate's atoms vibrate harmonically on a rigid slab, with imaginary modes and those under 50 cm⁻¹ raised to that, which understates the entropy of what is loosely bound.", "°C": [200, 300, 400], "forward": {"rev-vdW-DF2_zero_point_change_to_the_top_eV": -0.01, "rev-vdW-DF2_prefactor_over_the_top_at_300_°C_per_s": "2.3e+12", "log10_rate_constant_per_s": {"rev-vdW-DF2": [12.3, 12.3, 12.3], "r²SCAN+rVV10": [12.5, 12.4, 12.4], "optB88-vdW": [12.3, 12.3, 12.3], "RPBE": [12.0, 12.1, 12.1], "range": [0.5, 0.3, 0.3], "range_without_RPBE": [0.2, 0.1, 0.1]}}, "backward": {"rev-vdW-DF2_zero_point_change_to_the_top_eV": 0.0, "rev-vdW-DF2_prefactor_over_the_top_at_300_°C_per_s": "1.3e+12", "log10_rate_constant_per_s": {"rev-vdW-DF2": [5.6, 6.8, 7.6], "r²SCAN+rVV10": [4.6, 5.9, 6.8], "optB88-vdW": [5.3, 6.5, 7.3], "RPBE": [6.3, 7.3, 8.0], "range": [1.7, 1.4, 1.2], "range_without_RPBE": [1.0, 0.9, 0.8]}}}, "in_rev-vdW-DF2": {"apart": {"Mo(NH)I3*": "Mo to 4 Mo; I to 1 Mo (×3); N to 1 Mo", "Mo(NH)I2*": "Mo to 3 Mo; I to 2 Mo (×2); N to 1 Mo", "I*": "I to 4 Mo"}, "along_the_path": {"before": {"eV_against_the_top_on_the_structures_mesh": -0.02, "parting_Mo1–I4_Å": 2.92, "bonded": "Mo to 4 Mo; I to 1 Mo (×3); N to 1 Mo"}, "top": {"eV_against_the_top_on_the_structures_mesh": 0.0, "parting_Mo1–I4_Å": 3.2, "bonded": "Mo to 4 Mo; I to 1 Mo (×2); I to 2 Mo; N to 1 Mo"}, "after": {"eV_against_the_top_on_the_structures_mesh": -0.14, "parting_Mo1–I4_Å": 4.2, "bonded": "Mo to 4 Mo; I to 1 Mo (×2); I to 4 Mo; N to 1 Mo"}}, "at_the_top": {"bonds_to_the_slab_Å": {"Mo1–Mo(s)": [2.85, 2.87, 2.88, 2.93], "I2–Mo(s)": [2.84], "I3–Mo(s)": [2.84], "I4–Mo(s)": [2.79, 3.36], "N5–Mo(s)": [2.0]}, "own_bonds_Å": {"Mo1–I2": 2.81, "Mo1–I3": 2.83, "Mo1–I4": 3.2, "Mo1–N5": 1.86, "N5–H6": 1.03}, "bader_charge_e": -1.12, "bader_charges_e": {"Mo1": 0.86, "I2": -0.41, "I3": -0.42, "I4": -0.43, "N5": -1.1, "H6": 0.38}, "work_function_eV": {"clean": 4.15, "with_it": 4.13}, "d_band_centre_of_the_bonded_atoms_when_clean_eV": -0.31, "largest_move_of_a_slab_atom_Å": 0.2, "wavenumbers_cm-1": "24i 30 45 52 61 68 98 101 116 120 151 168 232 448 488 673 770 3327", "structure_Å": "Mo1 0.00 0.00 1.76; I2 -2.05 1.75 2.54; I3 1.79 -2.05 2.52; I4 -2.21 -2.27 2.20; N5 1.31 1.32 1.81; H6 1.78 1.75 2.62; Mo(s) -1.46 -1.43 -0.34; Mo(s) 1.48 1.48 -0.18; Mo(s) -1.44 1.51 -0.22; Mo(s) 1.50 -1.43 -0.23; Mo(s) -1.54 -4.44 -0.26"}}, "doubts": ["Some of these results are doubtful; see the notes after them."], "notes_on_the_results": {"doubts": ["Mo(NH)I3* had the program's warning on its electronic state: density in vacuum.", "Mo(NH)I2* had the program's warning on its electronic state: density in vacuum.", "The top had the program's warning on its electronic state: density in vacuum."]}, "run_times": ["a search for a fragment's poses with the learned potential PET-MAD (114 atoms): 1,048 s on 16 vCPUs (AMD EPYC).", "a search for a step's saddles with the learned potential PET-MAD (114 atoms): 689 s on 16 vCPUs (AMD EPYC).", "rev-vdW-DF2 search for a saddle and its ends in our DFT code, with the learned potential PET-MAD choosing the steps, 2 runs (114 atoms): 1,125 to 4,365 s each on 16 vCPUs (Intel Xeon).", "rev-vdW-DF2 relaxation of a slab in our DFT code (108 atoms): 56 s on 16 vCPUs (AMD EPYC).", "rev-vdW-DF2 single point on a slab in our DFT code, with a search for lower electronic states, 3 runs (108 to 114 atoms): 35 to 1,476 s each on 16 vCPUs (AMD EPYC, Intel Xeon).", "r²SCAN+rVV10 single point on a slab in our DFT code, with a search for lower electronic states, 2 runs (108 to 114 atoms): 194 to 332 s each on 16 vCPUs (AMD EPYC, Intel Xeon).", "optB88-vdW single point on a slab in our DFT code, with a search for lower electronic states, 2 runs (108 to 114 atoms): 155 to 247 s each on 16 vCPUs (Intel Xeon).", "RPBE single point on a slab in our DFT code, with a search for lower electronic states, 2 runs (108 to 114 atoms): 89 to 180 s each on 16 vCPUs (Intel Xeon).", "searches for saddles and their ends with a learned potential, and not DFT (114 atoms): 47 s on one shared H100.", "rev-vdW-DF2 force constants of an adsorbate by finite differences in our DFT code (114 atoms): 1,168 s on 16 vCPUs (Intel Xeon)."]}